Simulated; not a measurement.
{"formula": "CuN3", "space_group": "I4_1/amd", "property": "point defect", "of": {"defect": "N vacancy", "site_is_one_of": [["N", "8d", 0, 0, 0.5], ["N", "16h", 0, 0.0653, 0.6824]]}, "method": {"name": "r²SCAN+rVV10 supercell at one k-point, searched from several starting structures in PBEsol, corrected for its size, and set against HSE06's band edges", "program": "VASP 6.6.1, with our DFT code for the band edges and the permittivity, and pydefect 0.10.1 for the correction", "known_error": "Seven anion vacancies' levels were 0.6 eV from measured ones on average; formation energies were 0.5 eV off for Schottky and Frenkel pairs, nearly all in halides, and a like calculation of neutral oxygen vacancies was 0.8 eV off."}, "notes": ["The remaining notes are on the crystal's structure and ground state.", "r²SCAN makes azides too stable beside N₂. So an azide can seem stable though the real one would release energy by giving off N₂."], "caution": "Some of these results are doubtful; see the notes after them.", "values": {"stable_charges": null, "transition_levels": null, "formation_energy_with_fermi_level_at_valence_band_top_eV": null, "formation_energy_with_fermi_level_in_mid_gap_eV": null}, "structure": {"origin_choice": 2, "cell": {"a": 7.915, "c": 5.811}, "sites": [["Cu", "8c", 0, 0, 0], ["N", "8d", 0, 0, 0.5], ["N", "16h", 0, 0.0653, 0.6824]], "relaxed_in": "r²SCAN+rVV10", "starting_structure": "a calculated one from the Materials Project"}, "ground_state": {"method": "r²SCAN+rVV10", "program": "our DFT code", "energy_above_hull_meV_per_atom": 598, "magnetic_order": "none"}, "notes_on_the_results": {"notes": ["By its imaginary polar vibration the perfect crystal would distort at 0 K, and these numbers are for the undistorted form.", "Charges from +3 to −1 were calculated, in a supercell of 64 atoms whose images lie 9.8 Å apart. There, at one mean-value k-point, away from Γ, VASP relaxed ten defect structures with PBEsol, and then, with r²SCAN+rVV10, the best at each charge that the defect held. A relaxation stops, often at its first step in the second functional, once it is predicted to gain under 4 meV more in the first or 8 meV in the second, and that gain is counted. One that runs out of steps may have up to 50 meV left. The size correction (after Kumagai and Oba) uses a static permittivity taken as 76 to over 200 by axis. In our DFT code's perturbation theory with r²SCAN a polar vibration is imaginary, at 95i cm⁻¹, so the crystal has no static permittivity of its own, and that vibration is taken as real and very soft.", "The band edges are HSE06's, by our DFT code, 2.0 eV apart. Aligned by the mean electrostatic potential, HSE06's valence-band top lies 0.66 eV below r²SCAN+rVV10's, and its conduction-band bottom 0.28 eV above r²SCAN+rVV10's, whose gap is 1.10 eV with the supercell's settings. Unless it is said below, a deep level stays put while those edges move, so its depth changes by that edge's shift.", "The defect's levels aren't settled, since at a charge of +3, +1 and −1 the whole cell rearranged. Started from the same rearrangement, the perfect supercell falls by 4.68 eV in PBEsol, so at the search's rough settings the crystal itself isn't stable.", "These further numbers aren't settled. States at a charge of +1 and −1 aren't counted, since the whole cell rearranged. If they are counted, then by r²SCAN+rVV10's own states, at +1 and −1, (+1/−1) lies 0.60 eV below the conduction-band bottom. A rearranged cell's energy may include the 4.68 eV that the perfect supercell gains too. The formation energy in mid-gap is then −3.21 eV, under the conditions of growth that favour the defect most.", "The remaining notes are on the crystal's structure and ground state.", "The crystal's relaxation began in space group I4_1/a with 16 atoms in the primitive cell, and ended within 0.03 Å of the higher symmetry of space group I4_1/amd.", "The crystal's strongest bonds, judged by their lengths, formed chains before its relaxation, and now form a three-dimensional network.", "At its size, the gap in r²SCAN+rVV10 is typically 20 to 40% too narrow, by our tests, and can be under half the real one."]}, "run_times": {"this_property": ["Our DFT code, r²SCAN single point, 2 runs (16 atoms): 5 s (45 k-points) and 14 s (256 k-points) on 4 vCPUs (Intel Xeon).", "Our DFT code, r²SCAN single point with band energies, 3 runs (16 atoms): from 4 s (45 k-points, bands at 3 k-points) to 13 s (45 k-points, bands at 60 k-points) on 4 vCPUs, summing to 26 s.", "Our DFT code, HSE06 single point with band energies (16 atoms, 5×5×5 k-mesh, bands at 1 k-point): 46 s on 16 vCPUs (AMD EPYC).", "Our DFT code, r²SCAN DFPT Γ-point phonons, permittivity and Born charges with their ground state (16 atoms, 160 k-points, further k-points of its own for the field's response): 67 s on 16 vCPUs (AMD EPYC).", "pydefect, finite-size charge corrections, 15 runs: 2 to 4 s each on 4 vCPUs, summing to 39 s.", "Its runs, timed or not, include those on the perfect crystal, and any on an element, but not those behind its hull of competing phases."]}}